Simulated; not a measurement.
{"formula": "NiGa2S4", "space_group": "C2", "property": "electric field gradients and quadrupole couplings", "method": {"name": "r²SCAN", "program": "our DFT code", "known_error": "In our tests on 74 crystals, none a known magnet or with a U, 83 quadrupole couplings lay typically 10% from the measured ones, but small ones can be far off, and in four salts with nearly degenerate d orbitals Fe's Mössbauer splittings were mostly 1.6 to 3 times too large."}, "notes": ["The gradients are for atoms at rest. Vzz is the tensor's principal value of largest size. A coupling is the size of eQVzz/h, for the isotope's tabulated quadrupole moment Q (Stone, IAEA, INDC(NDS)-0833, 2021). A site's number counts its element's sites in the structure's order.", "The gradient at Ni is less sure than the known error says. In our repeats of gradients over 0.3 × 10²¹ V/m² that passed our other checks, our DFT code's and VASP's sizes differed by over a quarter at 17 of 48 sites of Ni and 12 of 44 of Ir, against 4% of all others.", "The remaining notes are on the crystal's structure and ground state.", "r²SCAN can choose the wrong magnetic order, or give one to a crystal that really has none."], "caution": "The crystal's structure or ground state is in some doubt; see the notes after the results.", "structure": {"cell": {"a": 7.364, "b": 10.14, "c": 5.288, "beta": 133.08}, "sites": [["Ni", "2a", 0, 0, 0], ["Ga", "2a", 0, 0.4832, 0], ["Ga", "2b", 0, 0.7386, 0.5], ["S", "4c", 0.244, 0.8572, 0.0029], ["S", "4c", 0.2492, 0.6098, 0.489]], "relaxed_in": "r²SCAN", "starting_structure": "a calculated one from the Alexandria database"}, "values": {"sites": {"Ni": {"Vzz_1e21_V_per_m2": 6.85, "asymmetry": 0.72, "isotope": "61Ni", "quadrupole_coupling_size_MHz": 26.8, "highest_NQR_line_MHz": 14.5}, "Ga1": {"Vzz_1e21_V_per_m2": -1.13, "asymmetry": 0.8, "Vzz_axis": "at 41° to its shortest bond (to S)", "isotope": "69Ga", "quadrupole_coupling_size_MHz": 4.68, "highest_NQR_line_MHz": 2.57}, "Ga2": {"Vzz_1e21_V_per_m2": 0.98, "asymmetry": 0.16, "isotope": "69Ga", "quadrupole_coupling_size_MHz": 4.06, "highest_NQR_line_MHz": 2.04}, "S1": {"Vzz_1e21_V_per_m2": -10.1, "asymmetry": 0.38, "isotope": "33S", "quadrupole_coupling_size_MHz": 16.9, "highest_NQR_line_MHz": 8.65}, "S2": {"Vzz_1e21_V_per_m2": -8.98, "asymmetry": 0.64, "isotope": "33S", "quadrupole_coupling_size_MHz": 15.1, "highest_NQR_line_MHz": 8.03}}}, "ground_state": {"method": "r²SCAN", "program": "our DFT code", "energy_above_hull_meV_per_atom": 52, "magnetic_order": "antiferromagnetic"}, "notes_on_the_results": {"notes": ["By Löwdin's projections, Ga1's p orbital along the axis of Vzz holds 0.58 electrons, and the two across it 0.55 each on average; Ga2's p orbital along the axis of Vzz holds 0.55 electrons, and the two across it 0.57 each on average. These counts move charge from anions to cations, so they compare only between sites with like neighbours, and to about 0.03 electron. In our tests an imbalance of under 0.2 electron followed the gradient poorly.", "The gradients are those of the magnetic state, whose order, uneven filling of the orbitals or slight distortion can give a site a gradient or an asymmetry that the structure's symmetry forbids. Where it makes a site's atoms differ, the largest is given. Vzz runs from +0.95 to +0.98 at Ga2. An NQR line leaves out the hyperfine field of that order, which would split it.", "The remaining notes are on the crystal's structure and ground state.", "The crystal's relaxation began in space group I-4 with 7 atoms in the primitive cell, and didn't keep that symmetry.", "The crystal lies 52 meV per atom above another structure of this formula, one from the Materials Project in space group P-3m1.", "Without a U, the gap in r²SCAN of a compound with moments on an open d shell can be several times too narrow."]}, "run_times": {"this_property": ["Our DFT code, r²SCAN single point with electric field gradients (28 atoms, 128 k-points, spin-polarised): 2.1 min on 16 vCPUs (Intel Xeon).", "Our DFT code, r²SCAN single point (28 atoms, 128 k-points, spin-polarised): 2.7 min on 16 vCPUs (Intel Xeon).", "Together these used 77 vCPU-minutes."]}}